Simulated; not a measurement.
{"formula": "NiCu", "space_group": "P4/mmm", "property": "surface energy and work function", "of": {"face": "(1 0 1)", "termination": "NiCu, with NiCu at 2.03 Å beneath it as cut"}, "method": {"name": "r²SCAN on a slab", "program": "dft", "known_error": "In our r²SCAN tests on four faces of Fe and Ni, work functions were 0.25 to 1.0 eV too low, and Fe's mean surface energy matched measurement; other magnets' are untested."}, "notes": ["The slab was started in the crystal's magnetic order, and no other was tried at the face.", "The surface stress is rough: in our test on one face of a metal, it went from 0.8 to 1.9 N/m with the mesh and the thickness.", "The moments are sizes, for each element's outermost atoms, however deep those lie. Each is within a sphere whose radius is about 0.4 of its atom's shortest bond, so a change in that bond at the face changes the value by that alone.", "The cut breaks 37.3 Ni–Cu (2.49 Å), 9.3 Cu–Cu (2.48 Å) and 9.3 Ni–Ni (2.48 Å) bonds per nm², for the two new faces together.", "The slab is bare and stoichiometric. A learned potential (PET-OMat) chose its cut and starting positions, from which r²SCAN relaxed it. A reconstruction may have been missed, and no other thickness was tried."], "caution": "The crystal's structure or ground state is in some doubt; see the notes after the results.", "structure": {"cell": {"a": 2.484, "c": 3.531}, "sites": [["Ni", "1a", 0, 0, 0], ["Cu", "1d", 0.5, 0.5, 0.5]], "relaxed_in": "r²SCAN", "starting_structure": "an ordered model of a disordered alloy, made by putting other elements into a structure from the Materials Project or the Crystallography Open Database and relaxing it with the learned potential PET-OMat", "slab": {"atoms": 14, "thickness_A": 14.2, "surface_cell": {"a": 2.48, "b": 4.32, "gamma": 90.0}}}, "values": {"surface_energy_J_per_m2": 1.81, "work_function_eV": 4.93, "tensile_surface_stress_averaged_over_directions_N_per_m": 2.0, "outer_atoms_move_out_from_slab_middle_A": {"Ni": -0.04, "Cu": 0.01}, "moment_within_spheres_of_topmost_atoms_μB": {"Ni": 0.72}, "their_moment_within_spheres_in_the_crystal_μB": {"Ni": 0.37}}, "ground_state": {"method": "r²SCAN", "program": "dft", "energy_above_hull_meV_per_atom": 80, "magnetic_order": "ferromagnetic"}, "notes_on_the_results": {"notes": ["The remaining notes are on the crystal's structure and ground state.", "Another structure of this formula, one from the Materials Project in space group R-3m, lies 41 meV per atom below the crystal.", "DFT often gives a metal weak moments that the real one lacks, so this one's may not be real."]}, "run_times": {"this_property": ["The learned potential PET-OMat, first guess at the structure, which DFT may not use (2 atoms): 7 s on 4 vCPUs (Intel Xeon).", "The learned potential PET-OMat, screening and relaxations of candidate slabs, 3 runs (at most 96 atoms): from 16 s (1 face) to 43 s (12 faces) on 16 vCPUs, summing to 86 s.", "r²SCAN relaxation in a fixed cell, 4 runs (spin-polarised, cell with vacuum): from 14 s (8 atoms, 225 k-points, 4 steps) to 77 s (24 atoms, 90 k-points, 4 steps) on 16 vCPUs (AMD EPYC), summing to 2.7 min.", "r²SCAN single point, 3 runs (spin-polarised, cell with vacuum): from 39 s (12 atoms, 352 k-points) to 97 s (24 atoms, 176 k-points) on 16 vCPUs (AMD EPYC), summing to 3.2 min.", "r²SCAN single point, 5 runs (spin-polarised): from 19 s (2 atoms, 9,196 k-points) to 56 s (2 atoms, 9,152 k-points) on 4 vCPUs (AMD EPYC), summing to 3.6 min.", "Together these used 2.2 vCPU-hours.", "These runs were for 4 cuts of its faces together."]}}